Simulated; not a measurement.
{"formula": "HoPt2", "space_group": "Fd-3m", "property": "relaxed structure and ground state", "method": {"name": "AM05", "program": "VASP 6.6.1", "in_general": "The crystal is relaxed with density functional theory in VASP, a plane-wave PAW code, using AM05, a GGA functional, with spin. DFT starts from a learned potential's guess (PET-MAD or PET-OMat) where that lies near the starting structure, and from the starting structure too where the guess goes far. A few collinear magnetic orders are tried wherever a moment survives, and the relaxation keeps the starting symmetry unless such an order lowers it. All this is at 0 K, for perfectly ordered crystals, without zero-point energy, spin–orbit coupling, a Hubbard U or long-range dispersion forces. VASP gives the energies, forces and stresses, and our own optimiser moves the atoms and the cell, with the stress corrected for the finite cutoff.", "caveats": ["Holding 4f in the core can leave false steps in formation energy against La and Lu, which keep it in the valence. We haven't measured them in AM05. A frozen 4f shell overstates the lanthanides' contraction. In our r²SCAN tests against measured cells, insulators' volumes were typically 2% too large with Pr or Nd and 1 to 2% too small with Dy to Tm, against 0.5% too large with Y, La or Lu.", "Our PAW files hold the 4f electrons of Ho in the core, as those of a trivalent ion, so its 4f moments and levels are left out unless a method treats that shell by name."]}, "notes": ["Ho is calculated as trivalent, with its 4f electrons held in the core, so their moment and levels are left out.", "Holding 4f in the core can leave false steps in formation energy against La and Lu, which keep it in the valence. We haven't measured them in AM05. A frozen 4f shell overstates the lanthanides' contraction. In our r²SCAN tests against measured cells, insulators' volumes were typically 2% too large with Pr or Nd and 1 to 2% too small with Dy to Tm, against 0.5% too large with Y, La or Lu."], "values": {"volume_Å3_per_atom": 17.97, "density_g_per_cm3": 17.1, "formation_energy_eV_per_atom": -1.106, "band_gap_eV": 0.0, "magnetic_order_without_4f_moments": "none"}, "structure": {"origin_choice": 2, "cell": {"a": 7.555}, "sites": [["Ho", "8a", 0.125, 0.125, 0.125], ["Pt", "16d", 0.5, 0.5, 0.5]], "relaxed_in": "AM05", "starting_structure": "a measured one from the Crystallography Open Database", "before_relaxation": {"space_group": "Fd-3m", "origin_choice": 2, "cell": {"a": 7.586}, "sites": [["Ho", "8a", 0.125, 0.125, 0.125], ["Pt", "16d", 0.5, 0.5, 0.5]]}}, "measured": ["Measured at an unlisted temperature: a = 7.586 Å (Transactions of the Metallurgical Society of AIME 236, 1509, 1966; COD 1537883). The relaxed volume is 1.2% smaller."], "notes_on_the_results": {"notes": ["Relaxed HoPt₂: space group Fd-3m, 6 atoms in the primitive cell, 17.97 Å³ per atom, 17.10 g/cm³", "Neighbours: Ho has 12 Pt at 3.13 Å and 4 Ho at 3.27 Å. Pt has 6 Pt at 2.67 Å and 6 Ho at 3.13 Å [icosahedron].", "Formation energy: −1.106 eV per atom, from hcp Ho (space group P6_3/mmc) and fcc Pt (space group Fm-3m).", "Magnetism: no moments. No lower state came from starting with parallel spins. Ho's 4f moment is left out, since its 4f electrons are held in the core.", "Band gap (AM05): none, so it is a metal. The density of states at the Fermi level, averaged over about 0.1 eV, is 0.53 per eV per atom."]}, "run_times": {"this_calculation": ["The learned potential PET-OMat, first guess at the structure, which DFT may not use (6 atoms): 7 s on 4 vCPUs (AMD EPYC).", "VASP, AM05 single point, 4 runs (6 atoms): from 12 s (6×6×6 k-mesh, light settings) to 52 s (6×6×6 k-mesh, spin-polarised, light settings) on 16 vCPUs, summing to 2.1 min.", "The learned potential PET-OMat, finite-difference Hessian to precondition DFT's relaxation (6 atoms): 6 s on 4 vCPUs (AMD EPYC).", "VASP, AM05 relaxation (6 atoms, 6×6×6 k-mesh, 3 steps): 44 s on 16 vCPUs (AMD EPYC).", "VASP, AM05 single point with band energies (6 atoms, 432 k-points, bands at 45 k-points): 63 s on 16 vCPUs (AMD EPYC).", "Together these used 62 vCPU-minutes."]}}